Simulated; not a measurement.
{"material": "amorphous Ta₆₅Sc₃₅ oxide", "nominal_atomic_percent": {"O": 68.25, "Sc": 11.11, "Ta": 20.63}, "how_its_cells_were_made": "The learned potential PET-MAD-S 1.6 cooled 6 melts of about 101 atoms (starting temperature 4000 to 4400 K) at 88 to 97 K/ps, with its pressure corrected to DFT's, to 45% of their starting temperature, and then to 300 K in a few ps. VASP, in r²SCAN+rVV10 without spin, then relaxed each glass's atoms and volume at 0 K. Springs kept the hot anions from pairing. So fast a quench leaves more disorder than a real glass has, and the composition may really crystallise or unmix.", "cell": "Number 5 of 6. One cell's values scatter about the glass's.", "atoms_in_the_cell": {"O": 69, "Sc": 11, "Ta": 21}, "structure": {"method": "A learned potential's quench, last relaxed in r²SCAN+rVV10 by our DFT code.", "cubic_cell_side_angstrom": 11.171, "positions_angstrom": {"O": [[4.68, 0.41, 1.71], [7.62, 5.0, 7.78], [5.88, 2.9, 3.66], [5.12, 5.55, 6.89], [5.91, 10.78, 7.59], [0.23, 9.08, 1.49], [5.95, 4.97, 1.32], [7.32, 7.56, 8.77], [10.07, 0.11, 11.15], [0.03, 6.46, 7.85], [8.1, 3.91, 4.81], [6.62, 4.78, 10.16], [2.97, 10.17, 8.22], [4.91, 8.67, 9.71], [10.75, 3.04, 10.71], [0.33, 10.02, 7.23], [10.08, 5.8, 5.08], [1.45, 2.03, 8.28], [1.57, 5.96, 5.07], [3.8, 10.17, 5.67], [3.16, 9.75, 3.2], [7.37, 10.41, 9.78], [1.27, 8.97, 4.97], [2.55, 7.74, 7.18], [1.59, 7.34, 2.81], [1.26, 3.83, 3.78], [7.75, 6.74, 5.77], [6.21, 9.71, 0.75], [2.79, 3.33, 10.44], [1.7, 10.81, 10.72], [9.28, 8.35, 7.31], [11.1, 3.6, 6.65], [11.11, 1.57, 4.76], [8.4, 7.67, 3.49], [5.11, 2.58, 0.38], [3.56, 9.23, 0.73], [9.38, 0.43, 7.36], [9.29, 5.8, 10.42], [5.5, 0.81, 5.26], [8.16, 1.11, 4.4], [8.68, 5.52, 2.28], [1.73, 2.38, 1.36], [6.97, 2.35, 7.03], [8.68, 10.33, 2.43], [6.05, 9.69, 3.81], [5.5, 8.15, 6.48], [9.88, 9.86, 4.64], [4.87, 3.44, 8.84], [10.23, 8.67, 9.95], [2.86, 1.59, 3.72], [1.94, 0.44, 6.12], [3.59, 2.63, 6.37], [7.7, 9.91, 5.79], [7.38, 2.02, 9.6], [10.4, 2.03, 2.26], [3.73, 5.73, 4.1], [8.17, 3.6, 0.73], [0.75, 11.11, 2.99], [1.92, 8.26, 9.84], [3.39, 5.18, 1.72], [5.05, 7.72, 2.31], [3.68, 5.98, 9.64], [0.74, 4.99, 1.59], [1.08, 5.4, 10.06], [2.24, 5.13, 7.43], [7.19, 7.29, 0.28], [7.5, 1.25, 1.25], [6.44, 5.73, 3.87], [4.28, 0.26, 10.27]], "Sc": [[6.52, 2.91, 1.76], [9.85, 0.49, 3.44], [7.54, 0.58, 8.2], [9.59, 7.14, 8.94], [6.23, 0.51, 11.17], [4.61, 4.49, 10.81], [9.33, 1.95, 0.52], [3.38, 1.55, 0.42], [2.86, 3.28, 8.2], [3.41, 6.2, 6.09], [0.25, 1.59, 6.88]], "Ta": [[1.06, 3.88, 0.1], [7.0, 2.36, 5.03], [3.57, 1.13, 5.36], [6.69, 3.56, 8.66], [5.73, 9.96, 5.98], [2.08, 6.57, 8.98], [3.27, 9.79, 10.07], [5.04, 5.96, 2.7], [1.38, 9.3, 3.13], [1.0, 2.07, 3.22], [8.38, 5.72, 4.14], [1.94, 5.54, 3.03], [7.97, 5.49, 0.44], [0.27, 5.35, 6.32], [2.13, 9.62, 6.64], [0.03, 9.87, 11.01], [8.01, 9.39, 3.82], [6.63, 6.61, 7.17], [9.73, 9.89, 6.54], [6.65, 8.69, 10.27], [4.77, 9.74, 2.1]]}}, "density": {"method": "The volume that VASP's r²SCAN+rVV10 gave after the learned potential's quench.", "known_error": "It was 4% from the measured density (root mean square) in 45 oxide glasses and dense films.", "g_per_cm3": 6.43}, "thermal_conductivity": {"method": "Calculated by the harmonic theory of Allen and Feldman, in r²SCAN+rVV10 without spin, by our plane-wave PAW DFT code. That relaxed the cell's atoms again at its volume, to 0.003 eV/Å, and found its force constants by perturbation theory, at 500 eV and Γ. They were interpolated to 4×4×4 wavevectors, with the long-ranged forces of the Born charges. A mode's diffusivity sums its couplings to the others by the heat flux, and we gave that sum's delta function a Gaussian's standard deviation of 1.1 meV, which is four spacings of the lower half of the modes. The modes have Bose–Einstein statistics, and the structure is frozen at every temperature. Anharmonicity, the long free paths of sound waves, any electrons' heat and a film's interfaces are left out.", "known_error": "It usually reads low, and it failed its check on films. For about 55 bulk oxide glasses at room temperature, it gave a median 0.8 of the measured value, and 0.65 to 1.1 for eight in ten. About a quarter of those were measured as diffusivities, which we multiplied by our own heat capacities. For 19 oxide and nitride films the median was 0.8 too, but that range was 0.5 to 1.6, and it predicted the changes between one laboratory's films no better than assuming none. In–Zn and In–Ga–Zn oxides read 0.45 to 0.75, and no oxide of Hf or Zr could be checked. Other temperatures are nearly unchecked, and the cold values can be much lower still, as Si₃N₄'s was at 100 K.", "at_300_k_w_per_m_k": 0.746, "along_x_y_and_z_at_300_k_w_per_m_k": [0.658, 0.843, 0.738], "by_temperature_w_per_m_k": {"100 K": 0.387, "150 K": 0.524, "200 K": 0.622, "250 K": 0.694, "300 K": 0.746, "400 K": 0.815, "500 K": 0.855, "600 K": 0.879}}, "dielectric_response": {"method": "Perturbation theory in r²SCAN+rVV10 by our DFT code, on a shifted 2×2×2 mesh, with the ions' part from the harmonic modes at Γ. One soft mode can dominate that part in a cell.", "known_error": "These weren't themselves checked against measurements. In 356 oxide cells both constants were a median 2% above those of a method in VASP, whose static constant erred by about 25% against measured oxides. That one was 1.6 to 1.8 times too high for five of nine films with much La or Zr, and only 0.4 to 0.6 of the four highest measured constants, those of Nb₂O₅, SrTa₂O₆, LaLuO₃ and a bismuth borate.", "electronic_dielectric_constant": 4.12, "static_dielectric_constant": 18.5, "mean_born_charges_e": {"O": -2.43, "Sc": 3.96, "Ta": 5.92}}, "run_times": ["r²SCAN+rVV10 relaxation, perturbation theory with a field and Allen–Feldman sums in our DFT code (101 atoms): 671 s on 16 vCPUs (AMD EPYC)."]}